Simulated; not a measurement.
{"formula": "La3NiGa3", "space_group": "C2/m", "property": "relaxed structure and formation energy", "method": {"name": "r²SCAN", "program": "dft", "known_error": "On alloys and other crystals with few anions or none in our tests, it missed measured formation enthalpies by 0.05 eV per atom and volumes by 1.5% on average. Its competing phases and elements may have used any of our builds. Put on one zero, their energies agreed within 0.13 meV per atom in nine of ten, but about one magnetic run in fifty ended in another state."}, "notes": ["A learned potential took the relaxation's first steps, and DFT finished it. No distortion of lower symmetry was looked for, except any that an order of spins or orbitals brings, so the crystal may be unstable against one.", "The hull is built from a list of measured and predicted phases of these elements, in the same method. Most of those were relaxed by a learned potential and then loosely by DFT, which in a few left the potential's cell as it was.", "In our tests the cohesive energies of 22 transition metals missed by 0.4 eV per atom on average, and a compound carries its elements' errors in proportion.", "The states at the Fermi level are averaged over about 0.1 eV.", "A label such as La1 counts that element's sites, in the structure's order.", "The formation energy is relative to double hcp La, ferromagnetic fcc Ni and α-Ga.", "Our list of phases has no other structure of this formula, so none was compared."], "caution": "Some of these results are doubtful; see the notes after them.", "values": {"formation_energy_eV_per_atom": -0.6, "energy_above_hull_meV_per_atom": 58, "cohesive_energy_eV_per_atom": 4.17, "band_gap_eV": 0.0, "states_at_fermi_level_per_eV_per_atom": 0.77, "unenhanced_sommerfeld_coefficient_mJ_per_K2_per_mol_of_atoms": 1.82, "density_g_per_cm3": 6.58, "volume_Å3_per_atom": 24.69, "magnetic_order": "none", "dimensions_of_bonding": 3, "is_polar": false, "nearest_neighbours_Å": {"Ni–Ga": 2.48, "Ga–Ga": 2.59, "La–Ga": 3.09}, "neighbours": {"La1": "7 Ga at 3.16 to 3.55 Å, 4 Ni (2 at 3.26, 1 at 3.30 and 1 at 3.45 Å) and 4 La (1 at 3.44, 1 at 3.80 and 2 at 3.98 Å)", "La2": "7 Ga at 3.19 to 3.31 Å and 6 La at 3.87 to 4.02 Å", "La3": "6 Ga at 3.09 to 3.45 Å, 2 Ni at 3.15 Å and 6 La at 3.80 to 3.98 Å", "Ni": "4 Ga (2 at 2.48, 1 at 2.49 and 1 at 2.60 Å) and 5 La (2 at 3.15, 2 at 3.26 and 1 at 3.30 Å)", "Ga1": "3 Ni (2 at 2.48 and 1 at 2.49 Å), 6 La at 3.09 to 3.55 Å and 2 Ga at 3.22 Å", "Ga2": "2 Ga at 2.59 and 2.68 Å (111° apart) and 7 La at 3.19 to 3.31 Å", "Ga3": "1 Ni at 2.60 Å, 1 Ga at 2.68 Å (Ni–Ga–Ga 112°) and 7 La at 3.15 to 3.45 Å"}, "shortest_distances_of_other_pairs_Å": {"Ni–Ni": 3.79}, "lowest_mixture_of_other_formulas": [{"formula": "LaGa", "space_group": "Cmcm", "share_of_atoms": 0.571, "formation_energy_eV_per_atom": -0.69, "structure_is_from": "the Materials Project"}, {"formula": "LaNiGa", "space_group": "P2_1/c", "share_of_atoms": 0.429, "formation_energy_eV_per_atom": -0.615, "structure_is_from": "the Materials Project"}], "energy_above_that_mixture_meV_per_atom": 58}, "structure": {"cell": {"a": 11.415, "b": 4.383, "c": 14.589, "beta": 108.75}, "sites": [["La", "4i", 0.0263, 0, 0.3903], ["La", "4i", 0.1078, 0, 0.9174], ["La", "4i", 0.2392, 0, 0.2364], ["Ni", "4i", 0.2621, 0, 0.6086], ["Ga", "4i", 0.3247, 0, 0.46], ["Ga", "4i", 0.4005, 0, 0.9254], ["Ga", "4i", 0.4577, 0, 0.7611]], "relaxed_in": "r²SCAN", "before_relaxation": {"source": "a calculated one from the Alexandria database", "space_group": "C2/m", "cell": {"a": 11.375, "b": 4.353, "c": 14.691, "beta": 107.78}, "sites": [["La", "4i", 0.0251, 0, 0.3897], ["La", "4i", 0.1107, 0, 0.9172], ["La", "4i", 0.2418, 0, 0.2358], ["Ni", "4i", 0.2658, 0, 0.6138], ["Ga", "4i", 0.3243, 0, 0.4601], ["Ga", "4i", 0.4005, 0, 0.9262], ["Ga", "4i", 0.4603, 0, 0.7627]]}}, "notes_on_the_results": {"notes": ["In a separate calculation of its elastic constants at 0 K, a strain lowered the structure's energy, so it came out mechanically unstable. These values are for it undistorted.", "No lower state came from starting with parallel or opposed spins."]}, "run_times": {"relaxation_and_ground_state": ["The learned potential PET-OMat, first guess at the structure, which DFT may not use (14 atoms): 9 s on 4 vCPUs (Intel Xeon).", "r²SCAN single point, 2 runs (14 atoms): 18 s (108 k-points, light settings) and 46 s (36 k-points, spin-polarised) on 4 vCPUs (AMD EPYC).", "r²SCAN single point, 10 runs: from 9 s (14 atoms, 120 k-points, light settings) to 68 s (14 atoms, 108 k-points, spin-polarised, light settings) on 16 vCPUs, summing to 5.0 min.", "r²SCAN relaxation (14 atoms, 120 k-points, 8 steps): 38 s on 16 vCPUs (AMD EPYC).", "r²SCAN single point with band energies (14 atoms, 144 k-points, bands at 232 k-points): 33 s on 16 vCPUs (AMD EPYC).", "Together these used 1.7 vCPU-hours."]}}